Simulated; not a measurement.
{"material": "amorphous SiO₂/largely crystalline HfO₂ with an oxide layer of 50% Sm and 50% Ti", "family": "dipole layers between amorphous silica and largely crystalline hafnia", "design": {"dopant": "Ti", "codopant": "Sm", "share": 50}, "added_cations_1e14_per_cm2": {"Sm": 3.63, "Ti": 3.63}, "method": "Learned potentials made this structure. NEP89 quenched the two films, and PET-MAD relaxed them, and then, with every mass set to 25 u, melted the middle of the stack at 5000 K, held it at 3200 K for 4.5 ps, cooled it to 1400 K in 9 ps and then to 100 K, and relaxed it. r²SCAN in our DFT code at 500 eV (PAW, Γ point, dipole correction) then relaxed it for up to 12 steps, towards 0.12 eV/Å. Atoms tagged 0 stayed where the potentials put them, and those tagged 2 moved as one body. The undoped stacks' and crystalline oxides' values were calculated beforehand in our DFT code, with the same PAW files. A threshold shift is the vacuum step of a blank, which is the same stack with a layer of HfO₂, less this stack's. The learned potential is poor for open 4f shells, so it melted Y in place of Sm, and only the DFT relaxation tells the two apart. There Sm is trivalent, with its 4f electrons held in the core, so their levels are left out of the gap.", "check_against_measurements": "This method missed its check: for six elements, differences between mean shifts were 0.32 V off, where 0.25 was allowed and predicting no change gives 0.44. That supports a large change's direction, and not its size. The other quantities are unchecked. No measured shift was compared for Sm. Measured with Ti alone, in other stacks: about +0.25 V for 1 nm of its oxide (Maeng et al., Applied Physics Letters 96, 082905, 2010).", "limits": "There is no silicon channel, gate metal or fixed charge, and the layer was put at the interface by hand. The potentials have no explicit long-range electrostatics. PET-MAD's energies favour large dipoles more than r²SCAN's do, so it probably exaggerates differences between layers. The slab's free faces can set its gap. The melt's height is fixed by an assumed volume for each oxide, which the added thickness mostly repeats.", "note": "This is one small glass. Its step scatters from glass to glass by 0.6 to 1.2 V, depending on the layer, so only the mean of many is a prediction. A state's shares are as our DFT code divides it among the atoms, and another division would give other shares.", "caution": "Some of these results are doubtful; see the notes after them.", "zero_of_the_shifts": "The blank only adds HfO₂ to HfO₂, which should shift nothing, yet its vacuum step lies 0.26 ± 0.05 V from that of the stack with no layer, for an unknown cause. So the zero of these shifts is unsure by about that much, and those from the blank were mostly more negative than the measured ones. This layer's mean shift is negative from the blank and positive from the stack with no layer, so the calculation doesn't show which way it moves a threshold.", "threshold_shift_of_all_cells_V": {"mean": -0.202, "standard_error": 0.065, "cells": 126, "mean_from_the_stack_with_no_layer": 0.062}, "r2SCAN": {"vacuum_step_hafnia_less_silica_eV": -1.682, "slab_gap_eV": 2.906, "highest_filled_state_shares": {"O": 0.95, "Si": 0.03, "Hf": 0.01, "Ti": 0.0, "Sm": 0.01}, "lowest_empty_state_shares": {"O": 0.21, "Si": 0.0, "Hf": 0.03, "Ti": 0.76, "Sm": 0.0}, "threshold_shift_V": 0.299, "largest_force_left_eV_per_angstrom": 0.085, "dopants": {"Sm": {"effective_coordination_number": 5.94, "oxygen_bond_angstrom": 2.371, "share_of_its_oxygens_on_Si": 0.24, "share_of_its_oxygens_on_Hf": 0.71}, "Ti": {"effective_coordination_number": 4.43, "oxygen_bond_angstrom": 1.877, "share_of_its_oxygens_on_Si": 0.06, "share_of_its_oxygens_on_Hf": 0.88}}, "Si_O_Si_bridges": 44, "oxygens_on_one_Si": 8, "O_O_bonds": 0}, "structure_from_the_learned_potentials": {"cell_angstrom": [10.5, 10.5, 29.0], "elements": "O O O O O O O O Si O Si O O O Si O Si O O Si O Si O O Si Si Si O O O Si O O O Si O Si O O O Si O O O O O O O O Si Si Si Si O Si O O O O Si O O Si O Si O Si O O O Si Si Hf O O Hf Hf O O O O Hf O O O O O Hf O Hf O O O O Hf O O Hf O Hf O Hf O O O O O O Hf O O O O Hf Hf Hf O Hf O O Hf O O O Hf O Hf O O O Hf Hf O O Hf O Hf O O O Hf O Hf O Ti O O Ti O Sm Sm O Ti O O O O O O Sm O O Ti Sm O O", "tags": "0010101011011011001010000001111001010101011010001010001011110011101010112121222212122121111211212112121222112222121121221121221221221121111212111111111111111111111111", "positions_angstrom": [[5.346, 7.885, 5.479], [6.791, 5.822, 5.879], [8.778, 9.073, 9.019], [0.037, 2.566, 6.695], [8.548, 7.567, 11.19], [3.437, 4.273, 8.113], [8.808, 5.31, 17.713], [1.665, 0.792, 5.726], [4.088, 9.121, 11.312], [7.242, 10.052, 10.523], [1.586, 2.216, 6.489], [7.315, 4.502, 9.994], [0.523, 9.605, 10.706], [2.336, 8.826, 7.225], [8.263, 0.112, 9.322], [1.965, 3.507, 10.115], [7.77, 0.373, 6.327], [4.191, 5.452, 5.855], [9.761, 0.208, 12.764], [1.474, 7.513, 7.701], [7.964, 3.308, 12.391], [8.383, 5.905, 6.149], [7.542, 0.557, 7.923], [5.347, 9.317, 7.675], [9.937, 8.491, 5.938], [5.214, 8.133, 8.79], [2.143, 9.734, 5.864], [1.351, 4.074, 12.732], [5.148, 8.275, 12.177], [4.085, 8.658, 9.764], [10.42, 0.494, 11.311], [5.153, 6.782, 7.874], [8.458, 3.424, 8.014], [5.998, 2.383, 11.154], [2.932, 2.97, 8.928], [4.337, 0.21, 11.459], [5.375, 6.476, 6.277], [8.491, 9.894, 14.938], [8.534, 5.994, 7.774], [2.609, 8.583, 11.74], [9.028, 3.075, 6.516], [8.794, 1.992, 14.489], [9.68, 5.372, 9.929], [8.937, 9.77, 6.028], [0.561, 7.028, 11.566], [9.098, 7.178, 5.402], [3.725, 9.862, 5.423], [1.899, 6.135, 6.922], [9.392, 1.001, 10.102], [8.52, 4.809, 8.884], [7.761, 8.507, 10.173], [2.922, 4.879, 6.683], [5.168, 9.394, 6.046], [10.449, 7.977, 7.393], [9.475, 0.527, 14.359], [0.84, 8.941, 5.16], [6.495, 7.702, 9.656], [1.068, 1.601, 11.572], [0.384, 0.776, 15.223], [1.865, 3.017, 11.678], [6.382, 10.398, 5.613], [2.355, 1.893, 7.875], [1.342, 8.209, 10.777], [4.087, 2.068, 9.574], [7.658, 3.005, 13.975], [8.192, 1.866, 5.819], [4.531, 1.769, 11.083], [2.261, 3.598, 5.891], [1.636, 7.519, 9.32], [8.988, 4.465, 5.664], [9.626, 6.326, 11.258], [6.763, 3.834, 11.403], [3.929, 2.331, 23.415], [6.247, 6.793, 14.526], [2.64, 4.084, 23.785], [5.539, 3.834, 18.409], [1.264, 4.082, 22.315], [0.142, 9.333, 22.019], [7.921, 5.826, 21.825], [7.916, 9.328, 21.824], [6.906, 2.279, 18.105], [3.926, 9.331, 23.416], [3.157, 7.437, 18.276], [5.395, 5.832, 22.018], [5.08, 7.581, 23.836], [6.689, 3.983, 20.123], [2.668, 9.331, 21.833], [5.722, 0.533, 18.346], [9.762, 2.28, 18.159], [0.336, 0.543, 18.479], [9.428, 0.53, 19.971], [7.886, 7.58, 23.777], [9.133, 7.411, 19.385], [0.296, 4.0, 16.195], [1.263, 7.584, 22.317], [10.062, 6.488, 15.079], [2.635, 0.581, 23.787], [2.696, 9.093, 19.71], [1.388, 7.655, 20.226], [3.932, 5.831, 23.413], [7.85, 7.218, 16.293], [6.515, 4.082, 22.31], [1.821, 2.104, 17.871], [10.326, 7.584, 23.84], [5.082, 4.081, 23.838], [2.638, 7.584, 23.789], [1.476, 4.066, 20.2], [9.239, 4.12, 19.839], [9.174, 9.331, 23.408], [2.672, 5.835, 21.832], [0.144, 2.333, 22.019], [5.39, 9.333, 22.02], [3.729, 4.428, 19.11], [9.176, 2.332, 23.409], [3.193, 8.572, 16.572], [1.338, 2.406, 15.942], [5.078, 0.582, 23.84], [2.691, 2.556, 19.67], [7.884, 0.584, 23.773], [10.325, 0.582, 23.837], [8.334, 6.177, 14.294], [4.481, 2.051, 18.97], [7.887, 4.084, 23.786], [6.748, 7.723, 20.172], [6.508, 0.583, 22.308], [7.918, 2.34, 21.825], [8.325, 9.282, 19.591], [0.147, 5.834, 22.024], [10.329, 4.08, 23.839], [1.719, 0.587, 20.092], [1.261, 0.582, 22.315], [9.176, 5.83, 23.411], [9.825, 9.435, 18.001], [7.866, 4.41, 14.838], [6.51, 7.583, 22.307], [3.518, 5.937, 13.894], [2.399, 5.931, 19.638], [6.249, 5.92, 18.497], [2.058, 9.787, 17.858], [2.67, 2.329, 21.833], [8.026, 5.797, 19.669], [5.392, 2.333, 22.02], [8.239, 2.267, 19.698], [4.978, 10.441, 16.627], [5.202, 7.665, 19.091], [7.134, 9.555, 17.996], [4.222, 8.617, 14.762], [6.272, 6.234, 16.552], [2.712, 3.388, 15.049], [10.146, 7.348, 17.144], [1.412, 5.428, 14.502], [6.158, 2.501, 14.232], [4.679, 7.296, 13.661], [6.864, 0.586, 20.167], [5.207, 7.66, 16.969], [4.626, 9.498, 19.226], [5.462, 4.569, 16.487], [3.483, 2.614, 12.092], [0.886, 5.681, 18.248], [6.622, 9.236, 15.793], [4.079, 7.281, 20.379], [1.756, 7.486, 15.947], [10.181, 4.255, 18.074], [4.56, 3.848, 13.88], [5.765, 4.775, 12.253], [9.18, 5.635, 12.619]]}, "structure_after_r2SCAN": {"cell_angstrom": [10.5, 10.5, 29.0], "elements": "O O O O O O O O Si O Si O O O Si O Si O O Si O Si O O Si Si Si O O O Si O O O Si O Si O O O Si O O O O O O O O Si Si Si Si O Si O O O O Si O O Si O Si O Si O O O Si Si Hf O O Hf Hf O O O O Hf O O O O O Hf O Hf O O O O Hf O O Hf O Hf O Hf O O O O O O Hf O O O O Hf Hf Hf O Hf O O Hf O O O Hf O Hf O O O Hf Hf O O Hf O Hf O O O Hf O Hf O Ti O O Ti O Sm Sm O Ti O O O O O O Sm O O Ti Sm O O", "tags": "0010101011011011001010000001111001010101011010001010001011110011101010112121222212122121111211212112121222112222121121221121221221221121111212111111111111111111111111", "positions_angstrom": [[5.346, 7.885, 5.479], [6.791, 5.822, 5.879], [8.747, 9.028, 8.946], [0.037, 2.566, 6.695], [8.592, 7.531, 11.133], [3.437, 4.273, 8.113], [8.839, 5.026, 17.573], [1.665, 0.792, 5.726], [4.1, 9.065, 11.296], [7.311, 10.032, 10.528], [1.586, 2.216, 6.489], [7.375, 4.461, 10.035], [0.599, 9.498, 10.52], [2.336, 8.826, 7.225], [8.29, 0.075, 9.287], [1.987, 3.486, 10.134], [7.77, 0.373, 6.327], [4.191, 5.452, 5.855], [9.885, -0.014, 12.616], [1.474, 7.513, 7.701], [8.124, 3.012, 12.292], [8.383, 5.905, 6.149], [7.542, 0.557, 7.923], [5.347, 9.317, 7.675], [9.937, 8.491, 5.938], [5.214, 8.133, 8.79], [2.143, 9.734, 5.864], [1.25, 3.82, 12.717], [5.183, 8.172, 12.08], [4.06, 8.647, 9.738], [10.514, 0.363, 11.176], [5.153, 6.782, 7.874], [8.458, 3.424, 8.014], [6.008, 2.352, 11.156], [2.932, 2.97, 8.928], [4.384, 0.151, 11.439], [5.375, 6.476, 6.277], [8.61, 9.643, 14.764], [8.534, 5.994, 7.774], [2.629, 8.512, 11.738], [9.028, 3.075, 6.516], [9.114, 1.766, 14.392], [9.743, 5.358, 9.844], [8.937, 9.77, 6.028], [0.582, 6.965, 11.556], [9.098, 7.178, 5.402], [3.725, 9.862, 5.423], [1.899, 6.135, 6.922], [9.474, 0.928, 10.013], [8.52, 4.809, 8.884], [7.781, 8.481, 10.145], [2.922, 4.879, 6.683], [5.168, 9.394, 6.046], [10.449, 7.977, 7.393], [9.652, 0.231, 14.22], [0.84, 8.941, 5.16], [6.487, 7.702, 9.667], [1.196, 1.42, 11.448], [0.554, 0.367, 15.102], [1.901, 2.87, 11.647], [6.382, 10.398, 5.613], [2.355, 1.893, 7.875], [1.393, 8.114, 10.741], [4.104, 2.058, 9.554], [7.871, 2.664, 13.877], [8.192, 1.866, 5.819], [4.552, 1.718, 11.051], [2.261, 3.598, 5.891], [1.691, 7.407, 9.304], [8.988, 4.465, 5.664], [9.656, 6.28, 11.182], [6.91, 3.713, 11.428], [3.952, 2.002, 23.231], [6.317, 6.623, 14.409], [2.663, 3.755, 23.601], [5.561, 3.52, 18.228], [1.286, 3.754, 22.131], [0.164, 9.004, 21.835], [7.944, 5.497, 21.641], [7.939, 8.999, 21.64], [6.916, 1.965, 17.912], [3.949, 9.002, 23.232], [3.19, 7.12, 18.097], [5.417, 5.503, 21.834], [5.103, 7.252, 23.652], [6.706, 3.666, 19.93], [2.69, 9.002, 21.649], [5.717, 0.222, 18.161], [9.769, 1.982, 17.988], [0.341, 0.247, 18.324], [9.442, 0.247, 19.826], [7.908, 7.251, 23.593], [9.145, 7.132, 19.27], [0.326, 3.715, 16.08], [1.286, 7.255, 22.133], [10.041, 6.252, 14.904], [2.658, 0.252, 23.603], [2.7, 8.771, 19.549], [1.407, 7.321, 20.043], [3.954, 5.502, 23.229], [7.866, 6.934, 16.186], [6.538, 3.754, 22.126], [1.832, 1.775, 17.702], [10.349, 7.255, 23.656], [5.105, 3.753, 23.654], [2.66, 7.255, 23.605], [1.5, 3.742, 20.016], [9.258, 3.814, 19.683], [9.197, 9.002, 23.224], [2.694, 5.506, 21.648], [0.167, 2.005, 21.835], [5.413, 9.005, 21.836], [3.748, 4.102, 18.918], [9.199, 2.003, 23.225], [3.246, 8.318, 16.424], [1.348, 2.111, 15.781], [5.1, 0.254, 23.656], [2.713, 2.236, 19.487], [7.907, 0.255, 23.589], [10.347, 0.253, 23.653], [8.324, 5.869, 14.145], [4.508, 1.75, 18.808], [7.91, 3.756, 23.602], [6.752, 7.413, 19.991], [6.53, 0.254, 22.124], [7.941, 2.011, 21.641], [8.314, 9.009, 19.412], [0.17, 5.505, 21.84], [10.352, 3.752, 23.655], [1.739, 0.268, 19.924], [1.284, 0.254, 22.131], [9.199, 5.501, 23.227], [9.764, 9.194, 17.851], [7.957, 4.087, 14.729], [6.533, 7.254, 22.123], [3.642, 5.655, 13.735], [2.442, 5.606, 19.46], [6.26, 5.609, 18.338], [2.006, 9.431, 17.713], [2.692, 2.0, 21.649], [8.059, 5.503, 19.496], [5.414, 2.005, 21.836], [8.253, 1.967, 19.512], [4.866, 10.144, 16.482], [5.204, 7.372, 18.926], [7.119, 9.267, 17.799], [4.253, 8.311, 14.603], [6.325, 5.989, 16.449], [2.79, 3.07, 15.004], [10.223, 7.114, 16.996], [1.488, 5.206, 14.451], [6.426, 2.036, 14.162], [4.757, 7.027, 13.477], [6.873, 0.263, 19.977], [5.234, 7.391, 16.832], [4.623, 9.201, 19.061], [5.499, 4.285, 16.293], [3.514, 2.53, 12.078], [0.938, 5.368, 18.086], [6.624, 8.985, 15.507], [4.076, 6.986, 20.218], [1.819, 7.238, 15.764], [10.213, 3.957, 17.928], [4.803, 3.551, 14.036], [6.06, 4.669, 12.415], [9.131, 5.464, 12.437]]}, "notes_on_the_results": {"known_limit": "Where our DFT code holds a lanthanide's 4f shell in the core, it uses pslibrary's PAW files with an added f projector. That projector was set by agreement with VASP, so a repeat in VASP isn't wholly independent. "}, "run_times": ["melt and quench of 2 cells with the learned potential PET-MAD, 64 runs (166 atoms): 2,433 to 7,972 s each on 4 vCPUs (AMD EPYC, Intel Xeon).", "r²SCAN relaxation in our DFT code, 128 runs (166 atoms): 126 to 1,040 s each on 16 vCPUs (AMD EPYC, Intel Xeon).", "HSE06 single point in our DFT code, 4 runs (166 atoms): 474 to 921 s each on 16 vCPUs (AMD EPYC)."]}